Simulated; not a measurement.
{"formula": "NaIrF5", "space_group": "C2/c", "property": "altermagnetism and spin splitting", "method": {"name": "r²SCAN", "program": "dft", "known_error": "Its classing of a given order agreed with a second analysis for all 137 antiferromagnets in our tests, and r²SCAN overstated the largest splitting by 40% in the one metal that we set against photoemission (Yang et al., arXiv:2405.12575)."}, "notes": ["These values belong to the calculated collinear order, which may well not be the real one, and another order would have others.", "The remaining notes are on the crystal's structure and ground state.", "With spin–orbit coupling a gap in r²SCAN is usually too narrow, so it needn't be nearer the real one than the gap without.", "The magnetic orders were compared without spin–orbit coupling, which is strong on Ir, and can change which is lowest.", "r²SCAN can choose the wrong magnetic order, or give one to a crystal that really has none."], "caution": "Some of these results are doubtful; see the notes after them.", "structure": {"cell": {"a": 9.055, "b": 6.647, "c": 7.51, "beta": 114.49}, "sites": [["Na", "4e", 0, 0.4686, 0.25], ["Ir", "4a", 0, 0, 0], ["F", "4e", 0, 0.1041, 0.25], ["F", "8f", 0.0221, 0.2836, 0.9672], ["F", "8f", 0.2301, 0.0304, 0.6249]], "relaxed_in": "r²SCAN", "starting_structure": "a calculated one from the Alexandria database"}, "values": {"is_altermagnet": true, "largest_spin_moment_within_a_sphere_μB": 0.49, "wave_type": "d", "mean_splitting_in_the_top_1_eV_of_filled_states_eV": 0.016, "mean_splitting_in_the_bottom_1_eV_of_empty_states_eV": 0.025, "largest_splitting_in_those_filled_states_eV": 0.109, "is_clearly_below_other_sorts_of_order": false, "best_other_order_less_best_altermagnet_meV_per_magnetic_atom": -0.2}, "ground_state": {"method": "r²SCAN", "program": "dft", "energy_above_hull_meV_per_atom": 6, "magnetic_order": "antiferromagnetic", "kind_of_order_is_decided_in_this_method": false}, "notes_on_the_results": {"notes": ["In the calculated order, spins are opposed in all of the Ir–Ir pairs at 3.75 Å. The real crystal's pattern can be another.", "It is an altermagnet, of d-wave type. No translation or inversion takes one spin's atoms to the other's, but a twofold rotation does. So the two spins' bands are split, with a sign that changes across two surfaces through Γ. Of the orders that were searched, the best that isn't an altermagnet lies within 1 meV per Ir of it, which is too close to rank. That compares the best order of each sort on the structure and k-points of the search's rougher runs, and so leaves out what each gains by relaxing. The two oppose about the same shares of the near pairs of spins, so a list of orders by those shares may show them as one. An order that alternates from cell to cell is no altermagnet. For each of the 5 distinct ways to double the cell, the one that is most like this order was also run, with no atom moved from this order's own relaxed structure. The lowest of those, which alternates across the (100) planes, lies within 1 meV per Ir of it, which is too close to rank. The energy that is given for the best other order counts the lowest of the doubled cells too.", "The splittings leave out spin–orbit coupling, and are between each band and the same band of the other spin at its k-point. A mean splitting is over a mesh of 1,009 k-points that is skewed to keep off the planes where symmetry allows no splitting. The largest splitting found in the top 1 eV of the filled states is 0.11 eV, between −0.90 and −0.79 eV from the valence top, at the zone-boundary point k = (0.5, 0.5, 0). Bands are paired in order of energy, which understates a splitting where they cross. Here k is in the reciprocal axes of the conventional cell. Spin–orbit coupling can quench or turn the moments of Ir, so the real order is unsure.", "The remaining notes are on the crystal's structure and ground state.", "The crystal lies 6 meV per atom above another structure of this formula, one built by analogy with a form of AgCoF₅, in space group C2/c too but with its atoms arranged differently.", "The magnetic order is undecided, since the lowest states are too close to rank with confidence.", "The gap depends on the order: in r²SCAN and on the same k-points, another state, with a net moment of 1.0 μB per formula unit, has a gap that is 0.14 eV narrower.", "Without a U, the gap in r²SCAN of a compound with moments on an open d shell can be several times too narrow."]}, "run_times": {"this_property": ["r²SCAN single point with band energies (14 atoms, 192 k-points, bands at 504 k-points, spin-polarised): 54 s on 16 vCPUs (Intel Xeon).", "r²SCAN single point, 6 runs (spin-polarised): from 13 s (14 atoms, 128 k-points) to 26 s (28 atoms, 64 k-points) on 16 vCPUs (Intel Xeon), summing to 1.8 min.", "Together these used 42 vCPU-minutes."]}}